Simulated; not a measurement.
{"title": "The residual resistivity of Al3Ti (D022) with a long-range order of 0.00", "composition, at.%": {"Ti": 25.0, "Al": 75.0}, "the perfect crystal": "Al3Ti (D022), I4/mmm (139)", "series": ["The residual resistivity of Al3Ti (D022) as it loses its order", "The residual resistivity of aluminides with a long-range order of about 0"], "method": "The Kubo–Greenwood formula, summed by our own script on the levels and velocities of plane-wave PAW DFT in VASP 6.6.1, in PBEsol, r²SCAN and LDA, all on structures that PBEsol relaxed at 400 eV on 2×2×2 k-points. Each method has one self-consistent run on each cell, on 8 other inequivalent k-points, at 400 eV, with a Gaussian smearing of 0.1 eV and the PBE PAW datasets Al and Ti_pv. The moments are collinear and began parallel, but were free to turn over, and no other magnetic order was tried. Each spin's resistivity is fitted alone, and the two are combined in parallel, as if no spin flipped. PBEsol comes first, since r²SCAN tends to overestimate metals' moments. Since weak moments are easily lost, each run's charge first settled without spin, and moments of 1.2 μB on each Ti then had 20 steps of plain mixing, before Pulay's. The atoms' relaxation had no spin. The perfect crystal was run without spin. A periodic cell conducts perfectly by itself, so each one's conductivity, as a mean over directions, was summed with an added scattering rate η of 0.1 to 0.5 eV (a Lorentzian's half width), and fitted to 1/(ρ + aη) + cη. The result is the cells' mean ρ, and the extrapolation is our own. The atoms are at rest, so it leaves out phonons, as well as grain boundaries, surfaces, spin–orbit coupling and localisation beyond the cell.", "structures found by": "Three supercells of different shapes each had 48 Ti and 144 Al sites. In each, 36 random atoms of each element swapped places. The long-range order is 1 less the shares of each element's sites that hold the other, so that 0 is random. Each cell was shaken and relaxed on the learned potential PET-MAD, and PBEsol then relaxed its atoms and its cell. The disorder is frozen in, and wasn't annealed. We didn't calculate whether the crystal would hold so much, or would hold it in this form, so a real film may instead have other defects, clusters or a second phase.", "our tests": "We compared about 680 of our results with about 3 defects for each 100 sites, in PBEsol, with the dilute limit by another method and program, which they needn't match exactly. In hosts with ample carriers, about 530 defects with no spin gave a median of 0.99 times that limit, with four fifths between 0.78 and 1.22 times, and all between 0.3 and 2.5. Another 70 weak scatterers, whose limit is under 5 µΩ·cm, gave 0.8 to 2.3 times, and 34 that were run with spin 0.2 to 1.9. In semimetals and other hosts with few carriers, 46 gave 0.1 to 3.3 times. That leaves out the cases that we call unresolved and ten whose guests lay in another place, and no larger amount was compared. The functionals share these errors, so their spread is no bound on them.", "lab check": "This method narrowly passed its lab check on crystals. r²SCAN (or PBEsol, for three with moments) was off by a factor of 1.32 on average, where our limit for passing is 1.35, against the measured residual resistivities of 21 crystals with 2 to 26% of vacancies or solutes. It gave 0.6 to 1.3 times the measured value, but 3.5 times for one nitride whose perfect crystal is unstable. It put in the right order all ten pairs that differ only in amount, and whose measured values differ by over 20%. None had interstitials or exchanged atoms, and none was of NiAl, TiN, Ru, Mo, Rh or Ir.", "doubts": ["Its moments began parallel, and its electrons' spins never flip. Unaligned moments or spin–orbit coupling could raise the value. r²SCAN tends to overestimate metals' moments.", "Some of these results are doubtful; see the notes after them."], "results": {"PBEsol": {"the residual resistivity, in µΩ·cm": 113, "the same from each cell alone, µΩ·cm": [112, 110, 118], "the same from η of 0.2 to 0.6 eV, µΩ·cm": 113, "the same for each spin alone, along the starting moments and against them, as a mean over the cells with spin, µΩ·cm": [230, 230], "states at the Fermi level, per eV and atom": 0.65, "the perfect crystal's states there": 0.42, "energy over the perfect crystal, eV per atom": 0.212, "mean and largest size of an atom's moment, μB": [0.0, 0.0], "each cell's net moment and the sum of its atoms' moments' sizes, μB": [[0.0, 0.0], [0.0, 0.0], [0.0, 0.0]]}, "r²SCAN": {"the residual resistivity, in µΩ·cm": 116, "the same from each cell alone, µΩ·cm": [113, 113, 121], "the same from η of 0.2 to 0.6 eV, µΩ·cm": 116, "the same for each spin alone, along the starting moments and against them, as a mean over the cells with spin, µΩ·cm": [240, 230], "states at the Fermi level, per eV and atom": 0.57, "the perfect crystal's states there": 0.4, "energy over the perfect crystal, eV per atom": 0.228, "mean and largest size of an atom's moment, μB": [0.01, 0.42], "each cell's net moment and the sum of its atoms' moments' sizes, μB": [[3.7, 4.2], [1.7, 2.5], [1.5, 1.8]]}, "LDA": {"the residual resistivity, in µΩ·cm": 113, "the same from each cell alone, µΩ·cm": [112, 110, 118], "the same from η of 0.2 to 0.6 eV, µΩ·cm": 113, "the same for each spin alone, along the starting moments and against them, as a mean over the cells with spin, µΩ·cm": [230, 230], "states at the Fermi level, per eV and atom": 0.65, "the perfect crystal's states there": 0.43, "energy over the perfect crystal, eV per atom": 0.218, "mean and largest size of an atom's moment, μB": [0.0, 0.0], "each cell's net moment and the sum of its atoms' moments' sizes, μB": [[0.0, 0.0], [0.0, 0.0], [0.0, 0.0]]}}, "the methods' range, as % of their mean": 3, "each element's rough share of the states at the Fermi level within the atoms' spheres, in PBEsol, %": {"Ti": 83, "Al": 17}, "the relaxed cells, in PBEsol": {"density, g/cm³": 3.34, "the perfect crystal's density, g/cm³": 3.43, "swelling over the perfect crystal with as many sites, % by volume (unsure by 0.5 points or more)": 2.9, "the largest principal strain of any cell against the perfect crystal, at equal volumes, % (unsure by up to 2 points)": 7.6, "rms move of the atoms from their sites, Å": 0.08, "shortest and typical distance from an atom of the first element to the nearest of the second, Å": {"Ti–Ti": [2.72, 2.8], "Ti–Al": [2.69, 2.75], "Al–Al": [2.69, 2.78]}}, "the first cell": {"vectors, Å": [[-8.068, 8.016, -7.989], [3.989, 11.987, 7.994], [12.036, 3.957, -7.973]], "atoms, Å": [["Al", -4.04, 19.9, -0.02], ["Al", 3.98, 12.01, -11.93], ["Al", 4.01, 13.98, -13.99], ["Al", -6.07, 7.98, -6.02], ["Al", 6.04, 4.02, -2.04], ["Al", -0.07, 10.04, -9.98], ["Al", -4.02, 10.04, -6.0], ["Al", -2.07, 6.07, -3.99], ["Al", 10.04, 9.99, -8.01], ["Al", -2.08, 7.98, -2.05], ["Al", -0.03, 7.98, -4.0], ["Al", -0.16, 10.02, -6.04], ["Al", 2.0, 8.0, -6.01], ["Al", 1.99, 10.01, -12.01], ["Al", 1.97, 10.01, -7.92], ["Al", 1.92, 11.98, -9.91], ["Al", 3.96, 10.04, -9.95], ["Al", 0.0, 4.02, -0.03], ["Al", 3.98, 15.9, -11.94], ["Al", 12.05, 9.95, -5.96], ["Al", -6.02, 12.03, -6.0], ["Al", 1.98, 6.05, -4.01], ["Al", 1.98, 6.0, -0.05], ["Al", 4.03, 6.08, -2.1], ["Al", 4.08, 7.97, -7.91], ["Al", 6.02, 7.97, -6.0], ["Al", 5.96, 9.96, -11.91], ["Al", 5.99, 10.03, -7.93], ["Al", 5.98, 12.04, -9.92], ["Al", 7.96, 9.98, -9.99], ["Al", 4.02, 4.05, -0.08], ["Al", 4.01, 6.02, 1.99], ["Al", -2.11, 12.03, -6.0], ["Al", 6.02, 6.01, -0.01], ["Al", 6.06, 7.97, -2.09], ["Al", 7.99, 5.95, -2.0], ["Al", 8.01, 7.97, -7.97], ["Al", 8.0, 7.96, -4.01], ["Al", 8.08, 9.97, -5.98], ["Al", 10.05, 7.94, -6.05], ["Al", 9.96, 5.96, -3.99], ["Al", 9.93, 7.98, -1.97], ["Al", 3.95, 14.0, -9.91], ["Al", -2.11, 9.96, -3.96], ["Al", -2.0, 9.98, 0.03], ["Al", -2.04, 11.96, -2.05], ["Al", -0.08, 12.03, -4.01], ["Al", -0.03, 14.05, -6.02], ["Al", 1.91, 11.98, -6.04], ["Al", -0.02, 8.0, -0.02], ["Al", -0.06, 9.98, 1.95], ["Al", 1.98, 8.03, 1.98], ["Al", 1.99, 9.94, -4.0], ["Al", 1.92, 12.0, -1.98], ["Al", 3.93, 9.9, -2.02], ["Al", 3.93, 12.01, -7.93], ["Al", 3.91, 12.01, -4.0], ["Al", 3.99, 14.03, -6.03], ["Al", 5.98, 12.03, -5.95], ["Al", 6.0, 14.02, -11.92], ["Al", 6.06, 14.02, -7.94], ["Al", 6.02, 15.98, -9.88], ["Al", 5.98, 17.95, -11.94], ["Al", 5.98, 17.98, -7.92], ["Al", 5.95, 19.96, -9.97], ["Al", -3.98, 13.94, -1.99], ["Al", 3.93, 7.97, -0.01], ["Al", 4.0, 8.01, 4.0], ["Al", 3.99, 9.98, 1.98], ["Al", 6.02, 7.99, 1.96], ["Al", 5.97, 10.03, -4.02], ["Al", 6.05, 9.91, -0.07], ["Al", 5.99, 12.0, -2.03], ["Al", 8.07, 11.95, -7.95], ["Al", 8.08, 13.96, -5.99], ["Al", -0.06, 15.98, -4.04], ["Al", -0.08, 17.92, -5.98], ["Al", 9.97, 9.98, 0.05], ["Al", 12.02, 9.97, -1.99], ["Al", -2.07, 14.01, 0.03], ["Al", -2.1, 15.97, -2.06], ["Al", -0.15, 13.96, -2.04], ["Al", 11.98, 15.96, -3.94], ["Al", -0.04, 13.99, 2.03], ["Al", 1.95, 11.96, 1.97], ["Al", 1.96, 14.03, -3.99], ["Al", 1.98, 13.94, -0.02], ["Al", 1.96, 15.97, -1.95], ["Al", 3.93, 16.05, -7.96], ["Al", 4.01, 15.98, -3.97], ["Al", 5.99, 16.04, -5.97], ["Al", 1.93, 10.01, 4.03], ["Al", 5.97, 21.98, -7.91], ["Al", 14.02, 15.9, -1.97], ["Al", 4.01, 11.96, -0.07], ["Al", 4.01, 11.94, 4.01], ["Al", 3.99, 13.96, 1.99], ["Al", 6.01, 11.92, 1.98], ["Al", 6.0, 14.0, -3.97], ["Al", 6.0, 13.95, -0.01], ["Al", 8.0, 15.96, -3.89], ["Al", 7.99, 18.03, -5.92], ["Al", 10.02, 15.97, -5.94], ["Al", -2.04, 19.9, -1.97], ["Al", -0.09, 19.93, -3.98], ["Al", 7.98, 13.95, 1.95], ["Al", 1.96, 20.0, -5.94], ["Al", 10.01, 13.93, -3.98], ["Al", 9.99, 15.94, -1.9], ["Al", 11.92, 13.9, -1.96], ["Al", 11.93, 11.91, 0.03], ["Al", 5.98, 19.92, -5.9], ["Al", -0.04, 16.0, 0.03], ["Al", 8.02, 7.95, -11.93], ["Al", -4.1, 6.04, -5.96], ["Al", 1.97, 16.04, 2.0], ["Al", 1.99, 18.0, -3.95], ["Al", 1.87, 19.97, -1.98], ["Al", 3.97, 18.02, -1.9], ["Al", 2.0, 13.97, 4.01], ["Al", 10.08, 5.91, -7.99], ["Al", -1.99, 4.03, -2.0], ["Al", 0.04, 1.95, -2.02], ["Al", 3.96, 16.0, 0.04], ["Al", -0.02, 4.06, -4.01], ["Al", 5.98, 17.97, -3.87], ["Al", 5.95, 17.94, 0.04], ["Al", 2.01, 8.0, -9.9], ["Al", 7.94, 19.99, -7.99], ["Al", 7.97, 21.92, -5.91], ["Al", 9.95, 20.01, -5.9], ["Al", 5.98, 13.99, 3.99], ["Al", 2.04, 2.01, -0.04], ["Al", 1.98, 4.05, -2.03], ["Al", 3.99, 1.98, -2.01], ["Al", 7.99, 15.96, 0.02], ["Al", 3.98, 3.97, -4.05], ["Al", 4.04, 5.9, -5.97], ["Al", 9.97, 17.99, -3.92], ["Al", 5.99, 7.93, -9.94], ["Al", 12.04, 17.94, -1.94], ["Al", 12.03, 15.9, 0.09], ["Al", 8.02, 3.91, -4.09], ["Al", 8.01, 5.92, -6.03], ["Ti", 5.97, 1.99, -3.98], ["Ti", -2.1, 10.09, -8.08], ["Ti", -4.08, 8.03, -7.94], ["Ti", -4.18, 8.04, -3.99], ["Ti", -2.08, 7.98, -5.99], ["Ti", -0.04, 6.0, -2.0], ["Ti", -0.06, 8.09, -8.02], ["Ti", 1.98, 7.99, -1.96], ["Ti", 4.07, 8.02, -4.08], ["Ti", 3.98, 10.04, -5.97], ["Ti", -4.12, 12.02, -3.93], ["Ti", 6.04, 5.94, -4.07], ["Ti", 1.95, 14.02, -8.0], ["Ti", 0.01, 9.98, -2.02], ["Ti", -0.07, 12.01, -7.97], ["Ti", 12.08, 11.93, -4.01], ["Ti", 2.0, 10.04, -0.01], ["Ti", 8.04, 13.93, -9.9], ["Ti", 8.02, 10.05, -2.07], ["Ti", 8.03, 12.0, -4.04], ["Ti", 10.06, 11.87, -5.91], ["Ti", 8.02, 7.97, -0.03], ["Ti", 2.03, 16.01, -6.03], ["Ti", 10.09, 9.81, -4.0], ["Ti", 10.02, 11.9, -2.11], ["Ti", -2.1, 14.05, -4.06], ["Ti", -0.09, 12.08, 0.01], ["Ti", 3.96, 13.98, -2.03], ["Ti", 3.97, 18.0, -5.87], ["Ti", 3.95, 10.0, 5.98], ["Ti", 5.94, 15.93, -1.9], ["Ti", 7.96, 13.94, -1.97], ["Ti", 8.06, 16.0, -7.91], ["Ti", -2.14, 17.91, -3.99], ["Ti", -2.05, 17.86, -0.05], ["Ti", -0.07, 17.9, -2.01], ["Ti", 7.99, 11.89, -0.03], ["Ti", 10.0, 13.93, 0.07], ["Ti", 4.03, 20.03, -3.88], ["Ti", 4.0, 21.85, -5.96], ["Ti", 1.84, 18.06, 0.05], ["Ti", -0.04, 6.02, -5.98], ["Ti", 5.91, 15.94, 2.01], ["Ti", 8.02, 17.94, -1.93], ["Ti", 7.95, 19.99, -3.85], ["Ti", 6.03, 3.91, -5.98], ["Ti", 6.1, 5.94, -7.99], ["Ti", 2.07, 12.07, -13.93]]}, "notes_on_the_results": {"doubts": ["A cell changed its shape by 8%, which a film's surroundings might not allow. So it may no longer have the named structure."]}, "run_times": ["relaxations with the learned potential PET-MAD, and not DFT, 4 runs (192 atoms): 29 to 46 s each on 4 vCPUs (AMD EPYC, Intel Xeon).", "PBEsol relaxation, in VASP, 4 runs (192 atoms): 343 to 1,203 s each on 32 vCPUs (AMD EPYC, Intel Xeon).", "r²SCAN single point with optical matrix elements, in VASP, 6 runs (192 atoms): 886 to 10,293 s each on 32 vCPUs (AMD EPYC).", "PBEsol single point with optical matrix elements, in VASP, 6 runs (192 atoms): 822 to 6,931 s each on 32 vCPUs (AMD EPYC).", "LDA single point with optical matrix elements, in VASP, 6 runs (192 atoms): 709 to 5,575 s each on 32 vCPUs (AMD EPYC, Intel Xeon)."]}